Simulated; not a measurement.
{"formula": "Ti2SnTaO8", "space_group": "Cmmm", "property": "electric field gradients and quadrupole couplings", "method": {"name": "r²SCAN+U (U = 1.4 eV on Ti)", "program": "dft", "known_error": "In our tests on 74 crystals, none a known magnet or with a U, 83 quadrupole couplings lay typically 10% from the measured ones, but small ones can be far off, and in four salts with nearly degenerate d orbitals Fe's Mössbauer splittings were mostly 1.6 to 3 times too large."}, "notes": ["The gradients are for atoms at rest. Vzz is the tensor's principal value of largest size. A coupling is the size of eQVzz/h, for the isotope's tabulated quadrupole moment Q (Stone, IAEA, INDC(NDS)-0833, 2021). A site's number counts its element's sites in the structure's order.", "Spin–orbit coupling is left out, which can move the gradients at and beside Sn and Ta. In our tests it moved some heavy elements' by next to nothing, and Bi's in Bi₂Se₃ by over half.", "The remaining notes are on the crystal's structure and ground state.", "r²SCAN+U can choose the wrong magnetic order, or give one to a crystal that really has none.", "A U can give moments to a compound with one d electron that really has none, as it does the metal SrVO₃, and VO₂, whose ions really pair."], "caution": "Some of these results are doubtful; see the notes after them.", "values": {"sites": {"Ti": {"Vzz_1e21_V_per_m2": 3.93, "asymmetry": 0.27, "Vzz_axis": "along b (towards a neighbouring O)", "isotope": "49Ti", "quadrupole_coupling_size_MHz": 23.5, "highest_NQR_line_MHz": 5.0}, "Sn": {"Vzz_1e21_V_per_m2": -9.01, "asymmetry": 0.7}, "Ta": {"Vzz_1e21_V_per_m2": 15.3, "asymmetry": 0.15, "isotope": "181Ta", "quadrupole_coupling_size_MHz": 1171, "highest_NQR_line_MHz": 250}, "O1": {"Vzz_1e21_V_per_m2": 6.83, "asymmetry": 0.54, "isotope": "17O", "quadrupole_coupling_size_MHz": 4.23, "highest_NQR_line_MHz": 1.21}, "O2": {"Vzz_1e21_V_per_m2": -2.89, "asymmetry": 0.06, "isotope": "17O", "quadrupole_coupling_size_MHz": 1.79, "highest_NQR_line_MHz": 0.535}, "O3": {"Vzz_1e21_V_per_m2": -5.24, "asymmetry": 0.97, "isotope": "17O", "quadrupole_coupling_size_MHz": 3.25, "highest_NQR_line_MHz": 0.863}}}, "structure": {"cell": {"a": 6.606, "b": 6.658, "c": 6.165}, "sites": [["Ti", "4k", 0, 0, 0.2489], ["Sn", "2b", 0.5, 0, 0], ["Ta", "2c", 0.5, 0, 0.5], ["O", "4g", 0.1933, 0, 0], ["O", "4h", 0.2, 0, 0.5], ["O", "8n", 0, 0.3004, 0.2602]], "relaxed_in": "r²SCAN+U (U = 1.4 eV on Ti)", "starting_structure": "a calculated one from the Alexandria database"}, "ground_state": {"method": "r²SCAN+U", "program": "dft", "energy_above_hull_meV_per_atom": 66, "magnetic_order": "antiferromagnetic"}, "notes_on_the_results": {"notes": ["The gradients are those of the magnetic state, whose order, uneven filling of the orbitals or slight distortion can give a site a gradient or an asymmetry that the structure's symmetry forbids. Where it makes a site's atoms differ, the largest is given. Vzz runs from +3.31 to +3.93 at Ti, from +5.80 to +6.83 at O1, from −2.89 to −2.34 at O2 and from −5.24 to −5.00 at O3. An NQR line leaves out the hyperfine field of that order, which would split it.", "Where the asymmetry is near 1, Vzz's sign and axis say little.", "The remaining notes are on the crystal's structure and ground state.", "In its magnetic order, a distortion shifts atoms by up to 0.07 Å, which is averaged out in the structure that is given."]}, "run_times": {"this_property": ["r²SCAN+U single point with electric field gradients (48 atoms, 80 k-points, spin-polarised): 1.8 min on 16 vCPUs (Intel Xeon)."]}}